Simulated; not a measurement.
{"formula": "NaS2", "space_group": "I-42d", "property": "large polarons", "method": {"name": "r²SCAN, by Fröhlich's model and Feynman's solution of it, from the band masses, the Born charges and the vibrations at Γ", "program": "dft", "known_error": "In our tests on six simple semiconductors and halides, the electrons' coupling lay within 20% of the value that follows from measurements in five (listed by Devreese, arXiv:cond-mat/0004497) and was half of it in CuCl (whose measured phonon we took from memory), and holes, edges of d or f bands and compounds of Pb, Bi or Po weren't tested."}, "notes": ["Masses are in electron masses, at the polar phonons' energy from each band edge, and α is the Fröhlich coupling. The model leaves out short-range forces, which can trap a carrier whatever its α.", "Here k is in the reciprocal vectors of the cell that is given.", "The remaining notes are on the crystal's structure and ground state.", "The gap in r²SCAN is typically 20 to 30% too narrow, by our tests."], "caution": "Some of these results are doubtful; see the notes after them.", "values": {"electron_frohlich_coupling": 3.96, "electron_polaron_binding_meV": 83, "electron_polaron_mass_m_e": 3.9, "hole_frohlich_coupling": 6.43, "hole_polaron_binding_meV": null, "hole_polaron_mass_m_e": null, "mean_longitudinal_polar_phonon_meV": 20}, "structure": {"cell": {"a": 9.622, "c": 11.714}, "sites": [["Na", "8c", 0, 0, 0.1747], ["Na", "8d", 0.2708, 0.25, 0.125], ["S", "16e", 0.0325, 0.2531, 0.2968], ["S", "16e", 0.1171, 0.6468, 0.6483]], "relaxed_in": "r²SCAN", "starting_structure": "a measured one from the Crystallography Open Database"}, "ground_state": {"method": "r²SCAN", "program": "dft", "energy_above_hull_meV_per_atom": 0, "magnetic_order": "none"}, "notes_on_the_results": {"notes": ["ε∞ is 4.24 and ε₀ is 8.22, and 1/ε∞ − 1/ε₀, as a mean over directions, is 0.115. The longitudinal polar modes that screen most lie between 8 and 32 meV. One mean stands for them only roughly.", "Electrons, at a point near k = (0.32, 0.32, 0): the conductivity mass is 1.5, and α uses ⟨√m⟩² = 1.6. Summed over the polar modes, α is 3.96, and with a mean phonon of 20 meV the length √(ħ/2mω) is 11.1 Å. The polaron is bound by 82.6 meV, and its mass is 3.9.", "Holes, at a point near k = (0, 0, 0.5): the conductivity mass is 3.6, and α uses ⟨√m⟩² = 4.6. Summed over the polar modes, α is 6.43, and with a mean phonon of 20 meV the length √(ħ/2mω) is 6.4 Å. The polaron is bound by 146 meV, and its mass is 180. With the band's anisotropy, the coupling is taken to add to the polaron's mass as α = 8.68 would in a round band. By direction and band, the masses run from about 1.7 to 12 or more, so one mass stands for them only roughly. The polaron's binding and mass count as no value, since so strongly coupled a carrier may well trap itself and hop, which a large polaron's model doesn't describe."]}, "run_times": {"this_property": ["r²SCAN DFPT Γ-point phonons, permittivity and Born charges with their ground state (24 atoms, 3×3×3 k-mesh, further k-points of its own for the field's response): 56 s on 16 vCPUs (Intel Xeon).", "r²SCAN single point with band energies, 2 runs (24 atoms, 16 k-points): 36 s (bands at 49 k-points) and 67 s (bands at 92 k-points) on 16 vCPUs (Intel Xeon).", "Together these used 42 vCPU-minutes."]}}